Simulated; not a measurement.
{"formula": "Tl4TeBr2", "space_group": "I-42d", "property": "effective masses", "method": {"name": "r²SCAN+rVV10 without spin–orbit coupling or phonons, as the bare bands' conductivity masses, averaged over each edge's carriers at 300 K", "program": "The DFT code and BoltzTraP2 26.3.1", "known_error": "Without spin–orbit coupling, masses in compounds of Tl, Pb, Bi, Po or At can be far off, and in our tests on two lead chalcogenides were about four times the measured ones or more."}, "notes": ["A carrier's mass is the harmonic mean over directions.", "The distance to the next band is the least at one k-point, among the states within 0.1 eV of the edge.", "Spin–orbit coupling on its heavy atoms can change the masses markedly.", "Spin–orbit coupling splits a degenerate valence top, and can make the holes' density-of-states mass lighter.", "Coordinates of k are in the reciprocal axes of the conventional cell.", "The remaining notes are on the crystal's structure and ground state.", "Without spin–orbit coupling, the gap in r²SCAN+rVV10 of a halide of Tl or Pb is typically about 10% too narrow.", "With spin–orbit coupling a gap in r²SCAN+rVV10 is usually too narrow, so it needn't be nearer the real one than the gap without."], "structure": {"cell": {"a": 9.708, "c": 10.026}, "sites": [["Tl", "16e", 0.0736, 0.1732, 0.2999], ["Te", "4a", 0, 0, 0], ["Br", "8d", 0.3581, 0.25, 0.125]], "relaxed_in": "r²SCAN+rVV10", "starting_structure": "a calculated one from the Alexandria database"}, "values": {"electron_mass_mₑ": 0.28, "electron_masses_by_direction_mₑ": {"in the ab plane": 0.27, "along c": 0.33}, "electron_density_of_states_mass_mₑ": 0.7, "effective_density_of_conduction_states_at_300_K_per_cm3": 1.5e+19, "conduction_bottom_at": "near k = (0.4, 0, 0)", "distance_to_the_next_conduction_band_eV": 0.6, "hole_mass_mₑ": 1.3, "hole_masses_by_direction_mₑ": {"in the ab plane": 1.0, "along c": 2.3}, "hole_density_of_states_mass_mₑ": 3.2, "effective_density_of_valence_states_at_300_K_per_cm3": 1.4e+20, "valence_top_at": "near k = (0, 0, 0.27)", "distance_to_the_next_valence_band_eV": 0.0}, "ground_state": {"method": "r²SCAN+rVV10", "program": "dft", "energy_above_hull_meV_per_atom": 27, "magnetic_order": "none"}, "notes_on_the_results": {"notes": ["Two bands meet at the valence top, to within 5 meV."]}, "run_times": {"this_property": ["r²SCAN+rVV10 single point with band energies, 2 runs (14 atoms, 3×3×3 k-mesh): 14 s (bands at 2 k-points) and 25 s (bands at 18 k-points) on 4 vCPUs (Intel Xeon).", "r²SCAN+rVV10 single point with band energies, 5 runs (14 atoms, 3×3×3 k-mesh): from 19 s (bands at 257 k-points) to 72 s (bands at 320 k-points) on 16 vCPUs, summing to 3.6 min.", "BoltzTraP2, band interpolation and Boltzmann transport (14 atoms, 5 bands, 604 irreducible k-points): 8 s on 4 vCPUs (AMD EPYC).", "Together these used 62 vCPU-minutes."]}}